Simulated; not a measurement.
{"material": "amorphous Sn₀.₆Hf₀.₄O₂ on 4H-SiC", "family": "amorphous insulators on GaN and silicon carbide", "design": {"channel": "4H-SiC", "host": "Sn", "guest": "Hf", "share": 0.4, "nitrogen": 0}, "what": "one periodic stack of amorphous Sn₀.₆Hf₀.₄O₂ and 4H-SiC(0001), with two interfaces", "formula": "Hf13Sn20C120H24O78Si120", "method": "Quenched from the melt with the learned potential PET-MAD, and partly relaxed in r²SCAN with the channel's inner planes held. The barriers use this stack's line-up, HSE06 edges for the channel, and dielectric-dependent PBE0 edges for the vibrating glass. The channel is two mirrored halves, whose backs are capped with hydrogen and face each other across a gap.", "check_against_measurements": {"summary": "Barriers for holes were compared with 18 photoemission values from three groups, mostly of simple oxides on GaN. A change of insulator within one group's values was 0.63 eV off, against 1.03 eV for predicting no change, but among the metal oxides alone it was hardly better than predicting no change. Barriers for electrons failed the same check (1.6 eV off, no better than no change), and oxynitrides, the interface's own dipole and the other properties are unchecked.", "properties": {"barrier for holes": {"bar": "missed, with an error in a change of 0.63 eV, where 0.5 was allowed and predicting no change gives 1.03", "least_change_taken_as_resolved": "0.65 eV"}}, "failed": {"barrier for electrons": "an error in a change of 1.63 eV, against a bar of 0.50 and 1.60 for predicting no change"}}, "known_limit": "Against 12 measured cases on GaN and SiC, ten of this method's conduction edges were within about 0.8 eV, as often high as low. MgO's was about 3 eV too low, and that of an oxide of Al and Ti 1.5 eV too high. So a change in the barrier for electrons between insulators was no better than predicting none.", "caveats": ["By our own rule, a cell is partly crystallised if its cations' strongest Bragg peak is over half a perfect crystal's. Glassy ones have 0.15 to 0.4 of it, and some lie between.", "The hybrid's gaps of these glasses can miss those of real films by about 2 eV either way. Silica's is 9.9 eV against a measured 8.9 (Afanas'ev and Stesmans, 2000), and MgO's barriers on GaN are 2.3 eV for holes and 0.1 for electrons, against a measured 1.2 and 2.8 (Supardan and colleagues, 2019)."], "quench_ps": 13.8, "partly_crystallised": false, "strongest_bragg_peak_of_the_cations": 0.239, "barriers_ev": {"electrons": -0.613, "holes": 1.629}, "r2scan_gap_at_one_k_point_ev": 0.041, "largest_force_left_ev_angstrom": 0.028, "structure_from_learned_potential": {"lattice_angstrom": [[9.228, 5.328, 0.0], [-9.228, 5.328, 0.0], [0.0, 0.0, 45.603]], "sites_fractional": [["Si", 0.9962, 0.5031, 0.6005], ["Si", 0.1646, 0.8342, 0.6014], ["Si", 0.9963, 0.9975, 0.6009], ["Si", 0.1665, 0.3325, 0.601], ["Si", 0.3267, 0.6599, 0.6026], ["Si", 0.3332, 0.1679, 0.6001], ["Si", 0.4954, 0.4964, 0.6011], ["Si", 0.6633, 0.8299, 0.6019], ["Si", 0.502, 0.0023, 0.6028], ["Si", 0.668, 0.3337, 0.601], ["Si", 0.8313, 0.6652, 0.6021], ["Si", 0.8301, 0.1601, 0.6013], ["C", 0.1645, 0.6679, 0.5872], ["C", 0.3331, 0.9994, 0.5879], ["C", 0.1635, 0.1647, 0.5869], ["C", 0.3304, 0.498, 0.5863], ["C", 0.496, 0.8309, 0.5889], ["C", 0.5004, 0.332, 0.5867], ["C", 0.6649, 0.6646, 0.5879], ["C", 0.831, 0.9962, 0.5869], ["C", 0.6672, 0.1659, 0.5868], ["C", 0.8315, 0.5012, 0.5867], ["C", 0.9978, 0.8323, 0.5872], ["C", 0.9975, 0.333, 0.5884], ["Si", 0.1666, 0.6672, 0.5461], ["Si", 0.3335, 0.9996, 0.5463], ["Si", 0.166, 0.1664, 0.5458], ["Si", 0.3328, 0.4999, 0.5458], ["Si", 0.499, 0.8328, 0.5469], ["Si", 0.5002, 0.3331, 0.5458], ["Si", 0.6664, 0.6663, 0.5464], ["Si", 0.8328, 0.9992, 0.5458], ["Si", 0.6666, 0.1663, 0.546], ["Si", 0.833, 0.5004, 0.5457], ["Si", 0.9994, 0.833, 0.546], ["Si", 0.9994, 0.3334, 0.5463], ["C", 0.1667, 0.5, 0.532], ["C", 0.3333, 0.8333, 0.532], ["C", 0.1667, 1.0, 0.532], ["C", 0.3333, 0.3333, 0.532], ["C", 0.5, 0.6667, 0.532], ["C", 0.5, 0.1667, 0.532], ["C", 0.6667, 0.5, 0.532], ["C", 0.8333, 0.8333, 0.532], ["C", 0.6667, 1.0, 0.532], ["C", 0.8333, 0.3333, 0.532], ["C", 0.0, 0.6667, 0.532], ["C", 0.0, 0.1667, 0.532], ["Si", 0.1667, 0.5, 0.4905], ["Si", 0.3333, 0.8333, 0.4905], ["Si", 0.1667, 1.0, 0.4905], ["Si", 0.3333, 0.3333, 0.4905], ["Si", 0.5, 0.6667, 0.4905], ["Si", 0.5, 0.1667, 0.4905], ["Si", 0.6667, 0.5, 0.4905], ["Si", 0.8333, 0.8333, 0.4905], ["Si", 0.6667, 1.0, 0.4905], ["Si", 0.8333, 0.3333, 0.4905], ["Si", 0.0, 0.6667, 0.4905], ["Si", 0.0, 0.1667, 0.4905], ["C", 0.1667, 0.6667, 0.4767], ["C", 0.3333, 0.0, 0.4767], ["C", 0.1667, 0.1667, 0.4767], ["C", 0.3333, 0.5, 0.4767], ["C", 0.5, 0.8333, 0.4767], ["C", 0.5, 0.3333, 0.4767], ["C", 0.6667, 0.6667, 0.4767], ["C", 0.8333, 0.0, 0.4767], ["C", 0.6667, 0.1667, 0.4767], ["C", 0.8333, 0.5, 0.4767], ["C", 0.0, 0.8333, 0.4767], ["C", 0.0, 0.3333, 0.4767], ["Si", 0.1667, 0.6667, 0.4353], ["Si", 0.3333, 0.0, 0.4353], ["Si", 0.1667, 0.1667, 0.4353], ["Si", 0.3333, 0.5, 0.4353], ["Si", 0.5, 0.8333, 0.4353], ["Si", 0.5, 0.3333, 0.4353], ["Si", 0.6667, 0.6667, 0.4353], ["Si", 0.8333, 0.0, 0.4353], ["Si", 0.6667, 0.1667, 0.4353], ["Si", 0.8333, 0.5, 0.4353], ["Si", 0.0, 0.8333, 0.4353], ["Si", 0.0, 0.3333, 0.4353], ["C", 1.0, 0.5, 0.4216], ["C", 0.1667, 0.8333, 0.4216], ["C", 0.0, 0.0, 0.4216], ["C", 0.1667, 0.3333, 0.4216], ["C", 0.3333, 0.6667, 0.4216], ["C", 0.3333, 0.1667, 0.4216], ["C", 0.5, 0.5, 0.4216], ["C", 0.6667, 0.8333, 0.4216], ["C", 0.5, 1.0, 0.4216], ["C", 0.6667, 0.3333, 0.4216], ["C", 0.8333, 0.6667, 0.4216], ["C", 0.8333, 0.1667, 0.4216], ["Si", 1.0, 0.5, 0.3801], ["Si", 0.1667, 0.8333, 0.3801], ["Si", 0.0, 0.0, 0.3801], ["Si", 0.1667, 0.3333, 0.3801], ["Si", 0.3333, 0.6667, 0.3801], ["Si", 0.3333, 0.1667, 0.3801], ["Si", 0.5, 0.5, 0.3801], ["Si", 0.6667, 0.8333, 0.3801], ["Si", 0.5, 1.0, 0.3801], ["Si", 0.6667, 0.3333, 0.3801], ["Si", 0.8333, 0.6667, 0.3801], ["Si", 0.8333, 0.1667, 0.3801], ["C", 0.1667, 0.6667, 0.3662], ["C", 0.3333, 0.0, 0.3662], ["C", 0.1667, 0.1667, 0.3662], ["C", 0.3333, 0.5, 0.3662], ["C", 0.5, 0.8333, 0.3662], ["C", 0.5, 0.3333, 0.3662], ["C", 0.6667, 0.6667, 0.3662], ["C", 0.8333, 0.0, 0.3662], ["C", 0.6667, 0.1667, 0.3662], ["C", 0.8333, 0.5, 0.3662], ["C", 0.0, 0.8333, 0.3662], ["C", 0.0, 0.3333, 0.3662], ["H", 0.1667, 0.6667, 0.3428], ["H", 0.3333, 0.0, 0.3428], ["H", 0.1667, 0.1667, 0.3428], ["H", 0.3333, 0.5, 0.3428], ["H", 0.5, 0.8333, 0.3428], ["H", 0.5, 0.3333, 0.3428], ["H", 0.6667, 0.6667, 0.3428], ["H", 0.8333, 0.0, 0.3428], ["H", 0.6667, 0.1667, 0.3428], ["H", 0.8333, 0.5, 0.3428], ["H", 0.0, 0.8333, 0.3428], ["H", 0.0, 0.3333, 0.3428], ["Si", 0.998, 0.5024, 0.9997], ["Si", 0.1666, 0.8373, 0.0002], ["Si", 0.9953, 0.9992, 0.9987], ["Si", 0.1709, 0.3412, 0.9971], ["Si", 0.3318, 0.6709, 0.0003], ["Si", 0.3368, 0.1682, 0.998], ["Si", 0.4985, 0.5011, 0.9999], ["Si", 0.6657, 0.8353, 0.9985], ["Si", 0.4993, 0.0008, 0.9999], ["Si", 0.6673, 0.3355, 0.9994], ["Si", 0.8334, 0.6677, 0.9998], ["Si", 0.8325, 0.1672, 0.9994], ["C", 0.1642, 0.6693, 0.0143], ["C", 0.3332, 0.0022, 0.0143], ["C", 0.1671, 0.1699, 0.0111], ["C", 0.333, 0.5026, 0.0139], ["C", 0.5004, 0.8349, 0.0139], ["C", 0.5, 0.3344, 0.0136], ["C", 0.6661, 0.6683, 0.0133], ["C", 0.8322, 0.0008, 0.0141], ["C", 0.6667, 0.1686, 0.0137], ["C", 0.8323, 0.501, 0.0141], ["C", 0.9994, 0.8358, 0.0141], ["C", 0.0019, 0.3355, 0.0128], ["Si", 0.1661, 0.6672, 0.055], ["Si", 0.3332, 0.0005, 0.0549], ["Si", 0.1668, 0.1675, 0.0537], ["Si", 0.3329, 0.5001, 0.0548], ["Si", 0.5004, 0.8336, 0.0548], ["Si", 0.4999, 0.3331, 0.0547], ["Si", 0.6666, 0.6672, 0.0546], ["Si", 0.8331, 0.9999, 0.0548], ["Si", 0.6667, 0.167, 0.0547], ["Si", 0.8331, 0.5001, 0.0549], ["Si", 0.9999, 0.8339, 0.0549], ["Si", 0.0009, 0.3336, 0.0543], ["C", 0.1667, 0.5, 0.0689], ["C", 0.3333, 0.8333, 0.0689], ["C", 0.1667, 1.0, 0.0689], ["C", 0.3333, 0.3333, 0.0689], ["C", 0.5, 0.6667, 0.0689], ["C", 0.5, 0.1667, 0.0689], ["C", 0.6667, 0.5, 0.0689], ["C", 0.8333, 0.8333, 0.0689], ["C", 0.6667, 1.0, 0.0689], ["C", 0.8333, 0.3333, 0.0689], ["C", 0.0, 0.6667, 0.0689], ["C", 0.0, 0.1667, 0.0689], ["Si", 0.1667, 0.5, 0.1104], ["Si", 0.3333, 0.8333, 0.1104], ["Si", 0.1667, 1.0, 0.1104], ["Si", 0.3333, 0.3333, 0.1104], ["Si", 0.5, 0.6667, 0.1104], ["Si", 0.5, 0.1667, 0.1104], ["Si", 0.6667, 0.5, 0.1104], ["Si", 0.8333, 0.8333, 0.1104], ["Si", 0.6667, 1.0, 0.1104], ["Si", 0.8333, 0.3333, 0.1104], ["Si", 0.0, 0.6667, 0.1104], ["Si", 0.0, 0.1667, 0.1104], ["C", 0.1667, 0.6667, 0.1243], ["C", 0.3333, 0.0, 0.1243], ["C", 0.1667, 0.1667, 0.1243], ["C", 0.3333, 0.5, 0.1243], ["C", 0.5, 0.8333, 0.1243], ["C", 0.5, 0.3333, 0.1243], ["C", 0.6667, 0.6667, 0.1243], ["C", 0.8333, 0.0, 0.1243], ["C", 0.6667, 0.1667, 0.1243], ["C", 0.8333, 0.5, 0.1243], ["C", 0.0, 0.8333, 0.1243], ["C", 0.0, 0.3333, 0.1243], ["Si", 0.1667, 0.6667, 0.1656], ["Si", 0.3333, 0.0, 0.1656], ["Si", 0.1667, 0.1667, 0.1656], ["Si", 0.3333, 0.5, 0.1656], ["Si", 0.5, 0.8333, 0.1656], ["Si", 0.5, 0.3333, 0.1656], ["Si", 0.6667, 0.6667, 0.1656], ["Si", 0.8333, 0.0, 0.1656], ["Si", 0.6667, 0.1667, 0.1656], ["Si", 0.8333, 0.5, 0.1656], ["Si", 0.0, 0.8333, 0.1656], ["Si", 0.0, 0.3333, 0.1656], ["C", 1.0, 0.5, 0.1793], ["C", 0.1667, 0.8333, 0.1793], ["C", 0.0, 0.0, 0.1793], ["C", 0.1667, 0.3333, 0.1793], ["C", 0.3333, 0.6667, 0.1793], ["C", 0.3333, 0.1667, 0.1793], ["C", 0.5, 0.5, 0.1793], ["C", 0.6667, 0.8333, 0.1793], ["C", 0.5, 1.0, 0.1793], ["C", 0.6667, 0.3333, 0.1793], ["C", 0.8333, 0.6667, 0.1793], ["C", 0.8333, 0.1667, 0.1793], ["Si", 1.0, 0.5, 0.2208], ["Si", 0.1667, 0.8333, 0.2208], ["Si", 0.0, 0.0, 0.2208], ["Si", 0.1667, 0.3333, 0.2208], ["Si", 0.3333, 0.6667, 0.2208], ["Si", 0.3333, 0.1667, 0.2208], ["Si", 0.5, 0.5, 0.2208], ["Si", 0.6667, 0.8333, 0.2208], ["Si", 0.5, 1.0, 0.2208], ["Si", 0.6667, 0.3333, 0.2208], ["Si", 0.8333, 0.6667, 0.2208], ["Si", 0.8333, 0.1667, 0.2208], ["C", 0.1667, 0.6667, 0.2347], ["C", 0.3333, 0.0, 0.2347], ["C", 0.1667, 0.1667, 0.2347], ["C", 0.3333, 0.5, 0.2347], ["C", 0.5, 0.8333, 0.2347], ["C", 0.5, 0.3333, 0.2347], ["C", 0.6667, 0.6667, 0.2347], ["C", 0.8333, 0.0, 0.2347], ["C", 0.6667, 0.1667, 0.2347], ["C", 0.8333, 0.5, 0.2347], ["C", 0.0, 0.8333, 0.2347], ["C", 0.0, 0.3333, 0.2347], ["H", 0.1667, 0.6667, 0.2581], ["H", 0.3333, 0.0, 0.2581], ["H", 0.1667, 0.1667, 0.2581], ["H", 0.3333, 0.5, 0.2581], ["H", 0.5, 0.8333, 0.2581], ["H", 0.5, 0.3333, 0.2581], ["H", 0.6667, 0.6667, 0.2581], ["H", 0.8333, 0.0, 0.2581], ["H", 0.6667, 0.1667, 0.2581], ["H", 0.8333, 0.5, 0.2581], ["H", 0.0, 0.8333, 0.2581], ["H", 0.0, 0.3333, 0.2581], ["O", 0.2618, 0.1619, 0.6897], ["O", 0.4746, 0.8431, 0.8534], ["Hf", 0.3832, 0.7238, 0.8161], ["Sn", 0.1662, 0.0093, 0.6619], ["O", 0.7863, 0.2515, 0.739], ["Hf", 0.0925, 0.0964, 0.8919], ["O", 0.3491, 0.1665, 0.9625], ["O", 0.1683, 0.9764, 0.9148], ["O", 0.2932, 0.5631, 0.849], ["O", 0.1588, 0.6902, 0.9135], ["O", 0.067, 0.4671, 0.7348], ["Sn", 0.2129, 0.6914, 0.7244], ["O", 0.0745, 0.7114, 0.7519], ["O", 0.014, 0.2186, 0.8021], ["O", 0.1239, 0.0041, 0.7455], ["O", 0.8296, 0.1583, 0.9642], ["O", 0.1662, 0.3297, 0.6369], ["O", 0.3231, 0.1704, 0.6357], ["O", 0.903, 0.4406, 0.7926], ["Sn", 0.6567, 0.3684, 0.9232], ["O", 0.5554, 0.1815, 0.6949], ["O", 0.7144, 0.0611, 0.8992], ["O", 0.3868, 0.0693, 0.8526], ["O", 0.5888, 0.9465, 0.7522], ["O", 0.7143, 0.2013, 0.8511], ["Hf", 0.6751, 0.1834, 0.6629], ["O", 0.8125, 0.3824, 0.8989], ["Hf", 0.2772, 0.4573, 0.7545], ["Sn", 0.3886, 0.4268, 0.9282], ["Sn", 0.7779, 0.3904, 0.8273], ["O", 0.5312, 0.4486, 0.6916], ["O", 0.8505, 0.5762, 0.8498], ["O", 0.837, 0.6664, 0.6379], ["Hf", 0.666, 0.5722, 0.7194], ["O", 0.9748, 0.9821, 0.9631], ["O", 0.0423, 0.9312, 0.859], ["O", 0.3201, 0.6744, 0.9655], ["Sn", 0.9397, 0.9009, 0.7225], ["Sn", 0.5028, 0.342, 0.7761], ["O", 0.5122, 0.1697, 0.91], ["O", 0.1398, 0.6495, 0.6837], ["O", 0.1666, 0.8528, 0.9643], ["Sn", 0.2017, 0.9177, 0.8383], ["O", 0.4783, 0.4791, 0.6355], ["Hf", 0.9402, 0.2306, 0.7167], ["Hf", 0.3522, 0.0077, 0.9358], ["O", 0.1694, 0.729, 0.8561], ["O", 0.5794, 0.4869, 0.909], ["Sn", 0.3239, 0.7101, 0.8843], ["O", 0.722, 0.0604, 0.6934], ["Hf", 0.7982, 0.0064, 0.9349], ["Sn", 0.8067, 0.7434, 0.8685], ["O", 0.9394, 0.3334, 0.6808], ["O", 0.3023, 0.6361, 0.6373], ["Sn", 0.124, 0.3821, 0.8291], ["Sn", 0.7992, 0.9567, 0.6669], ["Hf", 0.5662, 0.0962, 0.7321], ["O", 0.2985, 0.2986, 0.784], ["Sn", 0.6881, 0.8534, 0.7665], ["O", 0.0653, 0.4384, 0.9001], ["Hf", 0.3556, 0.3528, 0.6689], ["O", 0.9796, 0.1708, 0.9147], ["O", 0.7565, 0.7857, 0.6969], ["O", 0.2752, 0.2634, 0.9032], ["O", 0.5195, 0.0262, 0.6381], ["O", 0.5686, 0.7569, 0.8003], ["O", 0.8451, 0.6723, 0.9646], ["O", 0.6699, 0.8467, 0.9632], ["O", 0.901, 0.6763, 0.9032], ["O", 0.2517, 0.4374, 0.6912], ["O", 0.5914, 0.3701, 0.8144], ["Hf", 0.8985, 0.2495, 0.8836], ["O", 0.6767, 0.3374, 0.9642], ["O", 0.6836, 0.3367, 0.6362], ["O", 0.1162, 0.2611, 0.7414], ["O", 0.8477, 0.5617, 0.7057], ["O", 0.8188, 0.1353, 0.6369], ["O", 0.9706, 0.4146, 0.8482], ["O", 0.4873, 0.9971, 0.9649], ["O", 0.9686, 0.067, 0.695], ["O", 0.4147, 0.9024, 0.9051], ["O", 0.0408, 0.8463, 0.6897], ["O", 0.0521, 0.22, 0.8605], ["O", 0.4475, 0.1383, 0.7625], ["O", 0.3468, 0.5801, 0.9139], ["Sn", 0.8942, 0.4772, 0.7508], ["Sn", 0.1381, 0.4773, 0.6621], ["O", 0.6651, 0.827, 0.6373], ["O", 0.8868, 0.0199, 0.7549], ["O", 0.9963, 0.5167, 0.6367], ["O", 0.6891, 0.4395, 0.7505], ["O", 0.2987, 0.8476, 0.8017], ["Sn", 0.5408, 0.0531, 0.8747], ["Hf", 0.987, 0.8212, 0.9365], ["Hf", 0.991, 0.5754, 0.8824], ["O", 0.4992, 0.4984, 0.9647], ["O", 0.8881, 0.9062, 0.9101], ["O", 0.3358, 0.9106, 0.7292], ["O", 0.1531, 0.988, 0.8001], ["O", 0.9916, 0.9941, 0.6376], ["Sn", 0.1604, 0.5318, 0.9394], ["O", 0.4865, 0.4947, 0.7504], ["O", 0.3642, 0.6569, 0.7387], ["O", 0.1898, 0.3688, 0.9607], ["Sn", 0.242, 0.9285, 0.7665], ["Sn", 0.9614, 0.651, 0.6681], ["Sn", 0.0935, 0.1273, 0.7769], ["O", 0.1538, 0.8401, 0.6378], ["O", 0.7817, 0.7433, 0.7517], ["O", 0.2437, 0.5252, 0.7945], ["O", 0.996, 0.5027, 0.9643]]}, "structure_after_r2scan": {"lattice_angstrom": [[9.228, 5.328, 0.0], [-9.228, 5.328, 0.0], [0.0, 0.0, 45.603]], "sites_fractional": [["Si", 0.9988, 0.5024, 0.6011], ["Si", 0.1658, 0.834, 0.6013], ["Si", 0.9977, 0.9979, 0.6009], ["Si", 0.1691, 0.3329, 0.6013], ["Si", 0.3305, 0.6618, 0.602], ["Si", 0.335, 0.168, 0.5999], ["Si", 0.4985, 0.4977, 0.6009], ["Si", 0.6653, 0.8304, 0.602], ["Si", 0.4998, 0.9991, 0.6015], ["Si", 0.6688, 0.333, 0.6011], ["Si", 0.8336, 0.6652, 0.6025], ["Si", 0.8311, 0.1606, 0.6016], ["C", 0.1657, 0.6673, 0.5874], ["C", 0.3327, 0.9988, 0.5875], ["C", 0.1649, 0.1646, 0.5872], ["C", 0.332, 0.498, 0.5864], ["C", 0.4979, 0.8303, 0.5883], ["C", 0.5016, 0.332, 0.5867], ["C", 0.6668, 0.6649, 0.588], ["C", 0.8321, 0.9966, 0.5872], ["C", 0.6669, 0.1645, 0.587], ["C", 0.8329, 0.5, 0.5872], ["C", 0.9986, 0.8321, 0.5874], ["C", 0.9988, 0.3323, 0.5889], ["Si", 0.1669, 0.6673, 0.5461], ["Si", 0.3334, 0.9997, 0.546], ["Si", 0.1664, 0.1666, 0.5459], ["Si", 0.3334, 0.5, 0.5458], ["Si", 0.4997, 0.8328, 0.5465], ["Si", 0.5007, 0.3334, 0.5458], ["Si", 0.6672, 0.6667, 0.5464], ["Si", 0.8332, 0.9994, 0.5459], ["Si", 0.667, 0.1665, 0.546], ["Si", 0.8335, 0.5005, 0.546], ["Si", 0.9997, 0.8331, 0.5461], ["Si", 0.9999, 0.3335, 0.5465], ["C", 0.1667, 0.5, 0.532], ["C", 0.3333, 0.8333, 0.532], ["C", 0.1667, 1.0, 0.532], ["C", 0.3333, 0.3333, 0.532], ["C", 0.5, 0.6667, 0.532], ["C", 0.5, 0.1667, 0.532], ["C", 0.6667, 0.5, 0.532], ["C", 0.8333, 0.8333, 0.532], ["C", 0.6667, 1.0, 0.532], ["C", 0.8333, 0.3333, 0.532], ["C", 0.0, 0.6667, 0.532], ["C", 0.0, 0.1667, 0.532], ["Si", 0.1667, 0.5, 0.4905], ["Si", 0.3333, 0.8333, 0.4905], ["Si", 0.1667, 1.0, 0.4905], ["Si", 0.3333, 0.3333, 0.4905], ["Si", 0.5, 0.6667, 0.4905], ["Si", 0.5, 0.1667, 0.4905], ["Si", 0.6667, 0.5, 0.4905], ["Si", 0.8333, 0.8333, 0.4905], ["Si", 0.6667, 1.0, 0.4905], ["Si", 0.8333, 0.3333, 0.4905], ["Si", 0.0, 0.6667, 0.4905], ["Si", 0.0, 0.1667, 0.4905], ["C", 0.1667, 0.6667, 0.4767], ["C", 0.3333, 0.0, 0.4767], ["C", 0.1667, 0.1667, 0.4767], ["C", 0.3333, 0.5, 0.4767], ["C", 0.5, 0.8333, 0.4767], ["C", 0.5, 0.3333, 0.4767], ["C", 0.6667, 0.6667, 0.4767], ["C", 0.8333, 0.0, 0.4767], ["C", 0.6667, 0.1667, 0.4767], ["C", 0.8333, 0.5, 0.4767], ["C", 0.0, 0.8333, 0.4767], ["C", 0.0, 0.3333, 0.4767], ["Si", 0.1667, 0.6667, 0.4353], ["Si", 0.3333, 0.0, 0.4353], ["Si", 0.1667, 0.1667, 0.4353], ["Si", 0.3333, 0.5, 0.4353], ["Si", 0.5, 0.8333, 0.4353], ["Si", 0.5, 0.3333, 0.4353], ["Si", 0.6667, 0.6667, 0.4353], ["Si", 0.8333, 0.0, 0.4353], ["Si", 0.6667, 0.1667, 0.4353], ["Si", 0.8333, 0.5, 0.4353], ["Si", 0.0, 0.8333, 0.4353], ["Si", 0.0, 0.3333, 0.4353], ["C", 1.0, 0.5, 0.4216], ["C", 0.1667, 0.8333, 0.4216], ["C", 0.0, 0.0, 0.4216], ["C", 0.1667, 0.3333, 0.4216], ["C", 0.3333, 0.6667, 0.4216], ["C", 0.3333, 0.1667, 0.4216], ["C", 0.5, 0.5, 0.4216], ["C", 0.6667, 0.8333, 0.4216], ["C", 0.5, 1.0, 0.4216], ["C", 0.6667, 0.3333, 0.4216], ["C", 0.8333, 0.6667, 0.4216], ["C", 0.8333, 0.1667, 0.4216], ["Si", 1.0, 0.5, 0.3801], ["Si", 0.1667, 0.8333, 0.3801], ["Si", 0.0, 0.0, 0.3801], ["Si", 0.1667, 0.3333, 0.3801], ["Si", 0.3333, 0.6667, 0.3801], ["Si", 0.3333, 0.1667, 0.3801], ["Si", 0.5, 0.5, 0.3801], ["Si", 0.6667, 0.8333, 0.3801], ["Si", 0.5, 1.0, 0.3801], ["Si", 0.6667, 0.3333, 0.3801], ["Si", 0.8333, 0.6667, 0.3801], ["Si", 0.8333, 0.1667, 0.3801], ["C", 0.1667, 0.6667, 0.3662], ["C", 0.3333, 0.0, 0.3662], ["C", 0.1667, 0.1667, 0.3662], ["C", 0.3333, 0.5, 0.3662], ["C", 0.5, 0.8333, 0.3662], ["C", 0.5, 0.3333, 0.3662], ["C", 0.6667, 0.6667, 0.3662], ["C", 0.8333, 0.0, 0.3662], ["C", 0.6667, 0.1667, 0.3662], ["C", 0.8333, 0.5, 0.3662], ["C", 0.0, 0.8333, 0.3662], ["C", 0.0, 0.3333, 0.3662], ["H", 0.1667, 0.6667, 0.3428], ["H", 0.3333, 0.0, 0.3428], ["H", 0.1667, 0.1667, 0.3428], ["H", 0.3333, 0.5, 0.3428], ["H", 0.5, 0.8333, 0.3428], ["H", 0.5, 0.3333, 0.3428], ["H", 0.6667, 0.6667, 0.3428], ["H", 0.8333, 0.0, 0.3428], ["H", 0.6667, 0.1667, 0.3428], ["H", 0.8333, 0.5, 0.3428], ["H", 0.0, 0.8333, 0.3428], ["H", 0.0, 0.3333, 0.3428], ["Si", 0.9999, 0.5024, 0.9994], ["Si", 0.1681, 0.8372, 0.0], ["Si", 0.9971, 0.9994, 0.9984], ["Si", 0.1724, 0.341, 0.9969], ["Si", 0.3337, 0.6708, 0.0001], ["Si", 0.3386, 0.1686, 0.9976], ["Si", 0.5002, 0.5016, 0.9996], ["Si", 0.6675, 0.8357, 0.9983], ["Si", 0.501, 0.0011, 0.9997], ["Si", 0.669, 0.336, 0.9991], ["Si", 0.8348, 0.6677, 0.9995], ["Si", 0.8345, 0.1678, 0.999], ["C", 0.1643, 0.6682, 0.0142], ["C", 0.3333, 0.0013, 0.0141], ["C", 0.1673, 0.1685, 0.0109], ["C", 0.3334, 0.5015, 0.0139], ["C", 0.5005, 0.8339, 0.0139], ["C", 0.5003, 0.3335, 0.0134], ["C", 0.6664, 0.6673, 0.0132], ["C", 0.8326, 0.9999, 0.014], ["C", 0.6671, 0.1676, 0.0135], ["C", 0.8328, 0.5, 0.0139], ["C", 0.9996, 0.8346, 0.014], ["C", 0.0019, 0.3341, 0.0127], ["Si", 0.1666, 0.6675, 0.055], ["Si", 0.3339, 0.0009, 0.055], ["Si", 0.1673, 0.1677, 0.0537], ["Si", 0.3336, 0.5005, 0.0548], ["Si", 0.5009, 0.8339, 0.0549], ["Si", 0.5004, 0.3335, 0.0546], ["Si", 0.6671, 0.6675, 0.0546], ["Si", 0.8336, 0.0004, 0.0548], ["Si", 0.6673, 0.1673, 0.0547], ["Si", 0.8338, 0.5005, 0.0549], ["Si", 0.0005, 0.8342, 0.0549], ["Si", 0.0013, 0.3339, 0.0543], ["C", 0.1667, 0.5, 0.0689], ["C", 0.3333, 0.8333, 0.0689], ["C", 0.1667, 1.0, 0.0689], ["C", 0.3333, 0.3333, 0.0689], ["C", 0.5, 0.6667, 0.0689], ["C", 0.5, 0.1667, 0.0689], ["C", 0.6667, 0.5, 0.0689], ["C", 0.8333, 0.8333, 0.0689], ["C", 0.6667, 1.0, 0.0689], ["C", 0.8333, 0.3333, 0.0689], ["C", 0.0, 0.6667, 0.0689], ["C", 0.0, 0.1667, 0.0689], ["Si", 0.1667, 0.5, 0.1104], ["Si", 0.3333, 0.8333, 0.1104], ["Si", 0.1667, 1.0, 0.1104], ["Si", 0.3333, 0.3333, 0.1104], ["Si", 0.5, 0.6667, 0.1104], ["Si", 0.5, 0.1667, 0.1104], ["Si", 0.6667, 0.5, 0.1104], ["Si", 0.8333, 0.8333, 0.1104], ["Si", 0.6667, 1.0, 0.1104], ["Si", 0.8333, 0.3333, 0.1104], ["Si", 0.0, 0.6667, 0.1104], ["Si", 0.0, 0.1667, 0.1104], ["C", 0.1667, 0.6667, 0.1243], ["C", 0.3333, 0.0, 0.1243], ["C", 0.1667, 0.1667, 0.1243], ["C", 0.3333, 0.5, 0.1243], ["C", 0.5, 0.8333, 0.1243], ["C", 0.5, 0.3333, 0.1243], ["C", 0.6667, 0.6667, 0.1243], ["C", 0.8333, 0.0, 0.1243], ["C", 0.6667, 0.1667, 0.1243], ["C", 0.8333, 0.5, 0.1243], ["C", 0.0, 0.8333, 0.1243], ["C", 0.0, 0.3333, 0.1243], ["Si", 0.1667, 0.6667, 0.1656], ["Si", 0.3333, 0.0, 0.1656], ["Si", 0.1667, 0.1667, 0.1656], ["Si", 0.3333, 0.5, 0.1656], ["Si", 0.5, 0.8333, 0.1656], ["Si", 0.5, 0.3333, 0.1656], ["Si", 0.6667, 0.6667, 0.1656], ["Si", 0.8333, 0.0, 0.1656], ["Si", 0.6667, 0.1667, 0.1656], ["Si", 0.8333, 0.5, 0.1656], ["Si", 0.0, 0.8333, 0.1656], ["Si", 0.0, 0.3333, 0.1656], ["C", 1.0, 0.5, 0.1793], ["C", 0.1667, 0.8333, 0.1793], ["C", 0.0, 0.0, 0.1793], ["C", 0.1667, 0.3333, 0.1793], ["C", 0.3333, 0.6667, 0.1793], ["C", 0.3333, 0.1667, 0.1793], ["C", 0.5, 0.5, 0.1793], ["C", 0.6667, 0.8333, 0.1793], ["C", 0.5, 1.0, 0.1793], ["C", 0.6667, 0.3333, 0.1793], ["C", 0.8333, 0.6667, 0.1793], ["C", 0.8333, 0.1667, 0.1793], ["Si", 1.0, 0.5, 0.2208], ["Si", 0.1667, 0.8333, 0.2208], ["Si", 0.0, 0.0, 0.2208], ["Si", 0.1667, 0.3333, 0.2208], ["Si", 0.3333, 0.6667, 0.2208], ["Si", 0.3333, 0.1667, 0.2208], ["Si", 0.5, 0.5, 0.2208], ["Si", 0.6667, 0.8333, 0.2208], ["Si", 0.5, 1.0, 0.2208], ["Si", 0.6667, 0.3333, 0.2208], ["Si", 0.8333, 0.6667, 0.2208], ["Si", 0.8333, 0.1667, 0.2208], ["C", 0.1667, 0.6667, 0.2347], ["C", 0.3333, 0.0, 0.2347], ["C", 0.1667, 0.1667, 0.2347], ["C", 0.3333, 0.5, 0.2347], ["C", 0.5, 0.8333, 0.2347], ["C", 0.5, 0.3333, 0.2347], ["C", 0.6667, 0.6667, 0.2347], ["C", 0.8333, 0.0, 0.2347], ["C", 0.6667, 0.1667, 0.2347], ["C", 0.8333, 0.5, 0.2347], ["C", 0.0, 0.8333, 0.2347], ["C", 0.0, 0.3333, 0.2347], ["H", 0.1667, 0.6667, 0.2581], ["H", 0.3333, 0.0, 0.2581], ["H", 0.1667, 0.1667, 0.2581], ["H", 0.3333, 0.5, 0.2581], ["H", 0.5, 0.8333, 0.2581], ["H", 0.5, 0.3333, 0.2581], ["H", 0.6667, 0.6667, 0.2581], ["H", 0.8333, 0.0, 0.2581], ["H", 0.6667, 0.1667, 0.2581], ["H", 0.8333, 0.5, 0.2581], ["H", 0.0, 0.8333, 0.2581], ["H", 0.0, 0.3333, 0.2581], ["O", 0.2613, 0.1655, 0.6895], ["O", 0.4799, 0.8421, 0.853], ["Hf", 0.3937, 0.7222, 0.8152], ["Sn", 0.1698, 0.0126, 0.6615], ["O", 0.7955, 0.2556, 0.738], ["Hf", 0.0969, 0.0938, 0.8917], ["O", 0.3505, 0.1646, 0.9621], ["O", 0.17, 0.9731, 0.9147], ["O", 0.3006, 0.5644, 0.8491], ["O", 0.1639, 0.6889, 0.9136], ["O", 0.0807, 0.4695, 0.7356], ["Sn", 0.2238, 0.6914, 0.7251], ["O", 0.0834, 0.7125, 0.752], ["O", 0.0275, 0.2163, 0.8025], ["O", 0.1348, 0.0033, 0.7451], ["O", 0.8318, 0.1565, 0.9639], ["O", 0.1762, 0.3335, 0.6374], ["O", 0.3295, 0.1705, 0.6358], ["O", 0.9119, 0.4412, 0.7921], ["Sn", 0.6615, 0.3657, 0.9227], ["O", 0.5436, 0.1623, 0.6947], ["O", 0.719, 0.0589, 0.8986], ["O", 0.3913, 0.0669, 0.8529], ["O", 0.6046, 0.9466, 0.7519], ["O", 0.7201, 0.2016, 0.851], ["Hf", 0.6555, 0.1645, 0.6613], ["O", 0.8188, 0.3806, 0.8991], ["Hf", 0.2881, 0.4564, 0.7537], ["Sn", 0.3936, 0.4252, 0.9277], ["Sn", 0.7865, 0.3902, 0.8267], ["O", 0.5501, 0.4341, 0.6903], ["O", 0.8578, 0.575, 0.8495], ["O", 0.8428, 0.666, 0.6384], ["Hf", 0.6772, 0.5716, 0.7173], ["O", 0.9758, 0.9797, 0.9629], ["O", 0.0481, 0.9287, 0.8586], ["O", 0.3218, 0.6731, 0.9653], ["Sn", 0.9485, 0.8988, 0.7225], ["Sn", 0.5157, 0.343, 0.7745], ["O", 0.5169, 0.1675, 0.9099], ["O", 0.1556, 0.6559, 0.6841], ["O", 0.1678, 0.8509, 0.9642], ["Sn", 0.2082, 0.9155, 0.8379], ["O", 0.4863, 0.4839, 0.6355], ["Hf", 0.9497, 0.2306, 0.7166], ["Hf", 0.3541, 0.0048, 0.9354], ["O", 0.1736, 0.7289, 0.8566], ["O", 0.5845, 0.4845, 0.9088], ["Sn", 0.3291, 0.7088, 0.884], ["O", 0.7266, 0.0623, 0.6927], ["Hf", 0.8016, 0.0043, 0.9346], ["Sn", 0.8149, 0.7425, 0.8678], ["O", 0.9747, 0.3387, 0.6816], ["O", 0.3137, 0.6444, 0.637], ["Sn", 0.1333, 0.3812, 0.8292], ["Sn", 0.8043, 0.9572, 0.6668], ["Hf", 0.5781, 0.0937, 0.7317], ["O", 0.3117, 0.2984, 0.7825], ["Sn", 0.6989, 0.8489, 0.7665], ["O", 0.0711, 0.4367, 0.8999], ["Hf", 0.3706, 0.3568, 0.669], ["O", 0.9836, 0.1677, 0.9145], ["O", 0.7623, 0.7844, 0.6964], ["O", 0.2804, 0.2607, 0.903], ["O", 0.5049, 0.0105, 0.6372], ["O", 0.5812, 0.7565, 0.8006], ["O", 0.8453, 0.6698, 0.9644], ["O", 0.672, 0.8457, 0.963], ["O", 0.9046, 0.6736, 0.9027], ["O", 0.2871, 0.4606, 0.6915], ["O", 0.6018, 0.3696, 0.813], ["Hf", 0.9043, 0.2477, 0.8832], ["O", 0.6765, 0.3357, 0.964], ["O", 0.6802, 0.3291, 0.6366], ["O", 0.1245, 0.2598, 0.741], ["O", 0.8628, 0.5646, 0.7051], ["O", 0.8158, 0.1352, 0.6374], ["O", 0.9775, 0.4127, 0.8479], ["O", 0.4885, 0.9955, 0.9648], ["O", 0.9705, 0.0625, 0.6956], ["O", 0.4195, 0.9008, 0.9047], ["O", 0.0496, 0.8485, 0.6895], ["O", 0.06, 0.22, 0.8606], ["O", 0.4609, 0.138, 0.7625], ["O", 0.3535, 0.5797, 0.9138], ["Sn", 0.9061, 0.4803, 0.7504], ["Sn", 0.1605, 0.4872, 0.6625], ["O", 0.6673, 0.8288, 0.6376], ["O", 0.8977, 0.0158, 0.7561], ["O", 0.0045, 0.5165, 0.6376], ["O", 0.7018, 0.4439, 0.7496], ["O", 0.3067, 0.8452, 0.8017], ["Sn", 0.5461, 0.0508, 0.8742], ["Hf", 0.9883, 0.8171, 0.9363], ["Hf", 0.9973, 0.5743, 0.8822], ["O", 0.4993, 0.4977, 0.9645], ["O", 0.8901, 0.9021, 0.9097], ["O", 0.3475, 0.9087, 0.7298], ["O", 0.1637, 0.9889, 0.7999], ["O", 0.9936, 0.996, 0.6379], ["Sn", 0.1644, 0.5293, 0.9392], ["O", 0.4967, 0.4932, 0.7481], ["O", 0.3743, 0.6622, 0.7423], ["O", 0.1904, 0.3664, 0.9606], ["Sn", 0.253, 0.9294, 0.7664], ["Sn", 0.9764, 0.6554, 0.6673], ["Sn", 0.1057, 0.1277, 0.7763], ["O", 0.1564, 0.8407, 0.6378], ["O", 0.7925, 0.7401, 0.7511], ["O", 0.2559, 0.521, 0.795], ["O", 0.999, 0.5016, 0.9639]]}, "definitions": "The barrier for holes is the channel's valence edge less the insulator's, and that for electrons is the insulator's conduction edge less the channel's. By our own rule, the glass's valence edge passes over one filled level for every 20 anions, which in oxides usually puts it 0.2 to 0.7 eV under the highest, and with nitrogen can put it further. Its conduction edge passes over up to as many empty levels that are spread over fewer than ten atoms.", "run_times": ["r²SCAN and HSE06 on the channel's crystal (8 atoms): 8 s on 16 vCPUs (Intel Xeon).", "melt, quench and vibrations of the glass with PET-MAD, 6 runs (105 atoms): 1,326 to 1,436 s each on 4 vCPUs (Intel Xeon).", "r²SCAN relaxation of the glass in the DFT code, 6 runs (105 atoms): 171 to 917 s each on 16 vCPUs (AMD EPYC, Intel Xeon).", "levels of the glass in the DFT code, once with HSE06 and twice with dielectric-dependent PBE0, 6 runs (105 atoms): 366 to 795 s each on 16 vCPUs (AMD EPYC, Intel Xeon).", "melt and quench of the insulator on the channel with PET-MAD, 10 runs (279 atoms): 666 to 2,263 s each on 16 vCPUs (AMD EPYC, Intel Xeon).", "r²SCAN relaxation of the stack in the DFT code, 10 runs (375 atoms): 201 to 665 s each on 16 vCPUs (AMD EPYC, Intel Xeon)."]}